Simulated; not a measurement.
{"formula": "InSiTe3", "space_group": "C2/m", "property": "Bader charges", "method": {"name": "r²SCAN+rVV10, with Bader's analysis of the density", "program": "our DFT code", "known_error": "In our tests on over 100 crystals, our DFT code's and VASP's mean charges of an element differed by 0.01 e in the median, and by about 0.3 e at most, in perchlorates, where our DFT code's match a calculation with all the electrons."}, "notes": ["A Bader charge is not an oxidation state: in a salt it's usually smaller, and in an alloy it also counts how the atoms share the space.", "Our own script averages the atoms' charges, and gives any maximum of the density on a bond between two like atoms of a non-metal or metalloid to those atoms.", "The values leave out spin–orbit coupling.", "The remaining notes are on the crystal's structure and ground state.", "Without spin–orbit coupling, a narrow gap in r²SCAN+rVV10 of a compound of Sb, Te, Hg or Tl can be too wide as well as too narrow.", "With spin–orbit coupling a gap in r²SCAN+rVV10 is usually too narrow, so it needn't be nearer the real one than the gap without."], "structure": {"cell": {"a": 7.067, "b": 12.245, "c": 7.675, "beta": 107.58}, "sites": [["In", "4g", 0, 0.1669, 0], ["Si", "4i", 0.4477, 0, 0.8418], ["Te", "4i", 0.2461, 0, 0.2591], ["Te", "8j", 0.2449, 0.1696, 0.7413]], "relaxed_in": "r²SCAN+rVV10", "starting_structure": "a calculated one from the Alexandria database"}, "values": {"mean_charges_e": {"In": 0.9, "Si": 0.72, "Te": -0.54}, "mean_basin_volumes_Å3": {"In": 20.0, "Si": 15.9, "Te": 40.8}}, "ground_state": {"method": "r²SCAN+rVV10", "program": "our DFT code", "energy_above_hull_meV_per_atom": 0, "magnetic_order": "none"}, "run_times": {"this_property": ["Our DFT code, r²SCAN+rVV10 single point with Bader charges (10 atoms, 135 k-points): 14 s on 16 vCPUs (AMD EPYC)."]}}